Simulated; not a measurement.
{"formula": "DyAsTe", "space_group": "Pnma", "property": "surface energy and band edges", "of": {"face": "(1 0 2)", "terminations": ["As, with As at 0.14 Å beneath it as cut", "Te, with Te at 0.40 Å and As at 0.86 Å beneath it as cut"]}, "method": {"name": "r²SCAN on a slab", "program": "our DFT code"}, "notes": ["The cut breaks 8.2 Dy–As (2.99 to 3.17 Å) and 8.2 Dy–Te (3.11 to 3.24 Å) bonds per nm², for the two new faces together.", "The slab's two sides differ, so its energy and stress are their means, and any pair of numbers is in the order of the terminations.", "The slab is bare and stoichiometric. A learned potential (PET-OMat) chose its cut.", "The values leave out spin–orbit coupling.", "The remaining notes are on the crystal's structure and ground state.", "Dy is calculated as trivalent, with its 4f electrons held in the core, so their moment and levels are left out. Its PAW file is pslibrary's, regenerated with an added f projector that was set by agreement with VASP.", "The ground state's values with spin–orbit coupling are our DFT code's without it, plus the changes that VASP finds in r²SCAN, since our DFT code can't add it with our PAW files that hold 4f electrons in the core."], "caution": "Some of these results are doubtful; see the notes after them.", "structure": {"cell": {"a": 7.534, "b": 4.049, "c": 9.917}, "sites": [["Dy", "4c", 0.2314, 0.25, 0.1583], ["As", "4c", 0.0958, 0.25, 0.4607], ["Te", "4c", 0.0846, 0.25, 0.8511]], "relaxed_in": "r²SCAN", "starting_structure": "a measured one from the Crystallography Open Database", "slab": {"atoms": 60, "thickness_A": 20.7, "surface_cell": {"a": 4.05, "b": 18.04, "gamma": 90.0}}}, "values": {"mean_surface_energy_J_per_m2": null, "ionisation_energy_eV": null, "electron_affinity_eV": null}, "ground_state": {"method": "r²SCAN", "program": "our DFT code", "energy_above_hull_meV_per_atom": 0, "magnetic_order_without_4f_moments": "none"}, "notes_on_the_results": {"notes": ["As cut, the slab seems to have an electric field inside, from a polar cut or from charge that passes between its sides, and it wasn't relaxed. Another termination of this face needn't have one. Such a field tilts a slab's levels, and makes its energy depend on its thickness. So its figures are unreliable, and none is given as a value.", "The remaining notes are on the crystal's structure and ground state.", "The ground state's band edges weren't searched for again with spin–orbit coupling, so its gap with that may be too wide.", "Without spin–orbit coupling, a narrow gap in r²SCAN of a compound of Sb, Te, Hg or Tl can be too wide as well as too narrow."], "on_the_method": {"known_error": "None applies, since it gives no value."}}, "run_times": {"this_property": ["The learned potential PET-OMat, first guess at the structure, which DFT may not use (12 atoms): 8 s on 4 vCPUs (Intel Xeon).", "The learned potential PET-OMat, screening and relaxations of candidate slabs, 3 runs (at most 128 atoms): from 46 s (1 face) to 3.9 min (14 faces) on 16 vCPUs (AMD EPYC), summing to 7.2 min.", "Our DFT code, r²SCAN relaxation in a fixed cell, 7 runs (cell with vacuum): from 21 s (24 atoms, 12 k-points, 5 steps) to 21 min (120 atoms, 10 k-points, 12 steps) on 16 vCPUs (AMD EPYC), summing to 33 min.", "Our DFT code, r²SCAN single point, 13 runs: from 14 s (24 atoms, 21 k-points, cell with vacuum) to 20 min (120 atoms, 21 k-points, cell with vacuum) on 16 vCPUs (AMD EPYC), summing to 55 min.", "Our DFT code, r²SCAN single point, 6 runs: from 17 s (12 atoms, 126 k-points) to 68 s (24 atoms, 28 k-points, cell with vacuum) on 4 vCPUs (AMD EPYC), summing to 2.9 min.", "Our DFT code, r²SCAN single point with band energies, 2 runs (36 atoms, cell with vacuum): 47 s (21 k-points, bands at 21 k-points) and 70 s (28 k-points, bands at 26 k-points) on 16 vCPUs (AMD EPYC).", "Our DFT code, r²SCAN single point with band energies (12 atoms, 72 k-points, bands at 1 k-point): 12 s on 4 vCPUs (AMD EPYC).", "Our DFT code, HSE06 single point with band energies (12 atoms, 72 k-points, bands at 4 k-points): 6.0 min on 16 vCPUs (AMD EPYC).", "Our DFT code, HSE06 single point, 2 runs (24 atoms, cell with vacuum): 9.4 min (12 k-points) and 11 min (8 k-points) on 16 vCPUs (AMD EPYC).", "Our DFT code, HSE06 single point (72 atoms, 6 k-points, cell with vacuum): 2.9 h on 32 vCPUs (Intel Xeon).", "Together these used 125 vCPU-hours.", "These runs were for 5 cuts of its faces together."]}}